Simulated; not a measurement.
{"formula": "Ca3InGa", "space_group": "Cmcm", "property": "orbital make-up of the electronic states", "method": {"name": "r²SCAN, with Löwdin's projections of the states", "program": "our DFT code", "known_error": "In our tests on 61 crystals, our DFT code and VASP agreed within 0.05 eV on a centre and 1 point on a share nine times in ten, but another choice of orbitals often changes a share by 10 to 60% of itself, and typically moves a centre by 0.1 eV, or by 0.3 for an early metal's d and 0.7 for a metal's p."}, "notes": ["Our DFT code projects the states on free atoms' orbitals, made orthogonal by Löwdin's method, and our own script averages over energy, so counts and shares are approximate.", "A shell's centre is the mean energy of the middle 80% of its filled states, over all its element's atoms, and its marks are the means around their 10% and 90% points. Its count includes its share of the bonds, so a formally empty shell has one too.", "Energies are from the Fermi level, and states are counted down to −17 eV. A shell may have gaps between its marks, so its centre is a mean and needn't be a level. Weight in a distant band can pull a mark far out, and the centre too.", "Densities of states are of both spins, and are converged to about 5%, except beside narrow peaks and in dips. Those at the Fermi level are averaged over about 0.1 eV, so beside a steep edge they take in its tail.", "The rest of the states lies in shells that aren't named, such as most elements' outer s, or in no orbital, as between the atoms. Most metals' empty p shells aren't projected on, so their neighbours' counts and shares take in part of that weight.", "The empty d shell of Ca is projected on for the shares, and not for the counts.", "The d shell of Ca is wide enough to take in part of the neighbours' states, so its weight at the Fermi level can be too high.", "These states are calculated without spin–orbit coupling, which would split In 5p."], "structure": {"cell": {"a": 5.318, "b": 21.026, "c": 5.306}, "sites": [["Ca", "4c", 0, 0.0734, 0.25], ["Ca", "4c", 0, 0.2501, 0.25], ["Ca", "4c", 0, 0.4272, 0.25], ["In", "4c", 0, 0.6585, 0.25], ["Ga", "4c", 0, 0.8431, 0.25]], "relaxed_in": "r²SCAN", "starting_structure": "a calculated one from the Alexandria database"}, "values": {"filled_shells": {"In 5s": {"electrons_per_atom": 1.6, "centre_eV": -5.35, "lower_mark_eV": -6.8, "upper_mark_eV": -2.5}, "In 5p": {"electrons_per_atom": 3.0, "centre_eV": -1.49, "lower_mark_eV": -3.9, "upper_mark_eV": -0.4}, "Ga 4s": {"electrons_per_atom": 1.7, "centre_eV": -5.78, "lower_mark_eV": -6.9, "upper_mark_eV": -2.6}, "Ga 4p": {"electrons_per_atom": 2.9, "centre_eV": -1.48, "lower_mark_eV": -3.8, "upper_mark_eV": -0.4}}, "states_at_the_fermi_level_per_eV_per_atom": 0.41, "mean_states_per_eV_per_atom_in_ranges_from_the_fermi_level": {"−1.5 to 0 eV": 0.62, "−0.3 to 0 eV": 0.42, "0 to 0.3 eV": 0.58, "0 to 1.5 eV": 0.69}, "shares_at_the_fermi_level_percent": {"Ca 3d": 42, "In 5p": 22, "Ga 4p": 21, "Ga 4s": 2, "In 5s": 2, "the rest": 12}, "states_at_the_fermi_level_per_eV_per_atom_of_its_element": {"Ca 3d": 0.29, "In 5s": 0.033, "In 5p": 0.44, "Ga 4s": 0.043, "Ga 4p": 0.42}}, "ground_state": {"method": "r²SCAN", "program": "our DFT code", "energy_above_hull_meV_per_atom": 74, "magnetic_order": "none"}, "notes_on_the_results": {"notes": ["Within 1.5 eV of the Fermi level the density of states, per eV and atom and averaged over about 0.1 eV, is highest (1.00) at +1.05 eV. Within 1.5 eV of the Fermi level it is lowest (0.41) at the Fermi level."]}, "run_times": {"this_property": ["Our DFT code, r²SCAN single point with density of states, 2 runs (10 atoms, 7×7×7 k-mesh, 13×13×13 k-mesh for the density of states): 32 to 40 s each on 16 vCPUs (AMD EPYC).", "Of these, the runs added for the analysis of the shells (methods run: r²SCAN) used 11 vCPU-minutes.", "Of these, the runs added for the analysis of the Fermi level (methods run: r²SCAN) used 8.5 vCPU-minutes.", "A calculation may also rest on runs that weren't added for it."]}}